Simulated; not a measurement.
{"material": "amorphous SiO₂/largely crystalline HfO₂ with an oxide layer of Rb, at 10.9×10¹⁴ cations/cm²", "family": "thinner and thicker dipole layers between amorphous silica and largely crystalline hafnia", "design": {"dopant": "Rb", "codopant": null, "share": 50, "cations": 12}, "added_cations_1e14_per_cm2": {"Rb": 10.88}, "method": "Learned potentials made this structure. NEP89 quenched the two films, and PET-MAD relaxed them, and then, with every mass set to 25 u, melted the middle of the stack at 5000 K, held it at 3200 K for 4.5 ps, cooled it to 1400 K in 9 ps and then to 100 K, and relaxed it. r²SCAN at 500 eV (PAW, Γ point, dipole correction) then relaxed it for up to 12 steps, towards 0.12 eV/Å. Atoms tagged 0 stayed where the potentials put them, and those tagged 2 moved as one body. The undoped stacks' and crystalline oxides' values were calculated beforehand in the DFT code, with the same PAW files. A threshold shift is the vacuum step of a blank, which is the same stack with a layer of HfO₂, less this stack's. The blank's layer has as many cations as this one. What HSE06 adds to the blank is taken from a blank with eight. No cell was tested for whether bonds still join the silica to the hafnia.", "check_against_measurements": "At this dose the method failed its check. With La, Al and Y, mean shifts from the blank were 0.37 V off, where predicting no shift gives 0.29, though the three came out in the measured order. From the stack with no layer, which wasn't the check's zero, they were 0.20 V off. The measured values were interpolated or scaled from other doses, and the other elements and quantities are unchecked at this one. No measured shift was compared for Rb.", "limits": "There is no silicon channel, gate metal or fixed charge, and the layer was put at the interface by hand. The potentials have no explicit long-range electrostatics. PET-MAD's energies favour large dipoles more than r²SCAN's do, so it probably exaggerates differences between layers. The slab's free faces can set its gap. The melt's height is fixed by an assumed volume for each oxide, which the added thickness mostly repeats.", "note": "This is one small glass. Its step scatters from glass to glass by 0.6 to 1.2 V, depending on the layer, so only the mean of many is a prediction. A state's shares are as the DFT code divides it among the atoms, and another division would give other shares.", "zero_of_the_shifts": "The blank only adds HfO₂ to HfO₂, which should shift nothing, yet its vacuum step lies 0.41 ± 0.05 V from that of the stack with no layer, for an unknown cause. So the zero of these shifts is unsure by about that much, and those from the blank were mostly more negative than the measured ones.", "threshold_shift_of_all_cells_V": {"mean": -2.973, "standard_error": 0.124, "cells": 98, "mean_from_the_stack_with_no_layer": -2.576}, "r2SCAN": {"vacuum_step_hafnia_less_silica_eV": 0.385, "slab_gap_eV": 3.337, "highest_filled_state_shares": {"O": 0.92, "Si": 0.0, "Hf": 0.04, "Rb": 0.04}, "lowest_empty_state_shares": {"O": 0.58, "Si": 0.18, "Hf": 0.01, "Rb": 0.23}, "threshold_shift_V": -1.531, "largest_force_left_eV_per_angstrom": 0.359, "dopants": {"Rb": {"effective_coordination_number": 5.21, "oxygen_bond_angstrom": 2.853, "share_of_its_oxygens_on_Si": 0.51, "share_of_its_oxygens_on_Hf": 0.49}}, "Si_O_Si_bridges": 47, "oxygens_on_one_Si": 3, "O_O_bonds": 0}, "structure_from_the_learned_potentials": {"cell_angstrom": [10.5, 10.5, 31.0], "elements": "O Si Si O O Si Si O O Si O O Si O O O O O Si O O O O O O O O O Si O O Si O O O Si Si O O O Si O O O Si O O Si O O Si Si Si O Si O O O O Si O O Si Si Si O Si Si O O O O O O Hf O Hf Hf O O O O Hf Hf O Hf O O O O O O Hf Hf O O Hf Hf O O Hf O O Hf Hf O O O O Hf Hf O O Hf O O Hf O O O O O Hf O O Hf O Hf O Hf O O O O Hf O O O Hf O O O O Hf O Rb Rb Rb Rb O Rb O Rb Rb O Rb O O Rb Rb Rb Rb", "tags": "011101000001011010001111010101010000000011110111101000111001010111011001112211222121221112221211221122122221111211211122121212111222221211221121111111111111111111", "positions_angstrom": [[0.079, 10.281, 7.754], [8.413, 3.599, 12.972], [7.238, 5.427, 10.897], [9.588, 2.697, 12.282], [1.404, 2.57, 7.55], [6.746, 3.229, 9.176], [5.028, 10.358, 7.118], [2.867, 2.865, 5.44], [10.083, 4.404, 7.774], [9.795, 4.608, 6.162], [2.537, 8.238, 8.522], [3.298, 3.616, 11.56], [1.362, 2.436, 5.929], [8.928, 8.452, 11.807], [5.73, 0.901, 11.23], [9.0, 10.304, 5.595], [7.521, 6.917, 10.414], [5.268, 10.115, 8.698], [1.043, 3.939, 8.35], [8.203, 4.44, 5.811], [8.6, 9.189, 9.285], [7.352, 4.68, 9.485], [1.26, 1.966, 11.795], [0.583, 8.845, 10.226], [4.459, 1.349, 6.815], [0.243, 10.303, 12.375], [0.972, 0.906, 5.538], [3.882, 9.623, 11.03], [0.024, 10.211, 6.117], [1.061, 4.801, 12.245], [4.045, 9.175, 6.585], [7.195, 1.554, 11.477], [6.815, 3.069, 7.594], [0.403, 8.743, 5.595], [2.076, 5.134, 7.955], [9.358, 0.05, 8.806], [3.682, 5.298, 8.177], [0.218, 3.483, 5.402], [10.279, 6.094, 5.713], [7.656, 1.917, 5.476], [4.538, 4.329, 10.761], [0.669, 7.565, 12.582], [7.035, 2.714, 12.619], [8.418, 0.586, 11.874], [0.621, 7.326, 6.336], [3.96, 5.435, 9.742], [1.134, 3.639, 9.894], [5.233, 10.057, 10.384], [6.464, 9.079, 10.82], [2.228, 7.192, 6.125], [0.018, 8.827, 11.771], [4.264, 2.882, 6.286], [7.805, 0.562, 6.34], [8.265, 0.832, 7.885], [10.064, 1.212, 11.677], [5.251, 3.184, 9.853], [7.602, 2.178, 10.023], [6.435, 10.212, 6.336], [4.238, 3.925, 7.544], [1.641, 6.354, 11.944], [4.31, 6.599, 7.424], [1.427, 6.499, 10.3], [3.308, 7.849, 7.134], [1.612, 3.495, 11.427], [1.168, 7.692, 9.227], [10.052, 0.931, 10.001], [7.058, 3.302, 6.024], [7.906, 8.467, 10.544], [5.723, 5.155, 11.553], [5.545, 3.432, 5.407], [0.199, 7.421, 7.92], [8.276, 4.997, 12.049], [10.112, 9.492, 19.712], [6.506, 7.973, 16.896], [4.248, 3.724, 24.072], [0.366, 3.726, 25.547], [5.651, 9.094, 21.387], [6.177, 9.358, 18.147], [5.664, 5.478, 23.589], [3.134, 5.473, 23.784], [2.808, 0.222, 25.595], [7.786, 0.099, 18.168], [6.912, 1.972, 25.173], [0.437, 5.579, 21.421], [8.385, 5.474, 23.785], [6.913, 8.972, 25.173], [1.529, 0.292, 21.604], [9.31, 1.95, 20.028], [2.252, 5.359, 20.624], [8.057, 7.222, 25.596], [5.617, 3.726, 25.545], [5.661, 1.976, 23.587], [3.292, 3.676, 19.884], [1.663, 8.971, 25.174], [6.854, 3.391, 21.192], [9.935, 3.804, 21.947], [1.662, 5.472, 25.175], [4.249, 7.224, 24.074], [4.554, 2.076, 19.685], [9.938, 7.258, 21.944], [1.662, 1.973, 25.173], [0.367, 0.226, 25.546], [9.508, 0.177, 21.987], [9.5, 3.723, 24.073], [9.499, 7.225, 24.073], [0.366, 7.228, 25.549], [0.412, 1.977, 23.589], [4.696, 2.647, 15.47], [3.162, 3.589, 17.901], [3.383, 7.021, 19.812], [5.848, 5.285, 21.411], [3.135, 8.972, 23.785], [4.662, 8.727, 19.605], [8.458, 3.97, 19.944], [8.058, 0.222, 25.595], [1.61, 2.678, 20.222], [8.445, 0.053, 20.067], [4.354, 3.69, 21.91], [2.807, 7.22, 25.597], [3.134, 1.975, 23.784], [7.45, 5.735, 20.457], [8.384, 8.974, 23.785], [3.887, 1.873, 17.0], [2.808, 3.722, 25.598], [1.937, 7.947, 20.815], [9.498, 0.224, 24.071], [4.426, 0.137, 21.945], [5.493, 1.909, 21.435], [6.836, 0.439, 21.275], [4.248, 0.224, 24.072], [5.616, 0.228, 25.545], [0.414, 5.478, 23.59], [8.385, 1.974, 23.783], [5.616, 7.227, 25.548], [0.499, 9.101, 21.473], [0.413, 8.977, 23.589], [2.308, 1.037, 16.343], [7.175, 8.826, 20.051], [6.913, 5.472, 25.174], [5.663, 8.976, 23.59], [4.847, 7.195, 21.838], [10.058, 5.218, 19.729], [8.058, 3.722, 25.597], [0.307, 1.861, 21.465], [4.686, 5.342, 19.771], [5.863, 5.207, 17.308], [8.701, 6.734, 14.31], [8.853, 7.285, 18.598], [0.914, 5.028, 17.526], [8.085, 3.821, 18.109], [2.67, 0.01, 19.312], [4.944, 0.148, 17.285], [3.142, 8.834, 16.148], [10.378, 1.525, 17.474], [2.766, 6.992, 18.024], [2.317, 0.626, 9.373], [3.034, 6.433, 12.643], [8.597, 4.018, 14.469], [3.056, 4.523, 14.637], [7.308, 2.01, 15.968], [3.497, 1.02, 13.294], [5.124, 7.796, 12.797]]}, "structure_after_r2SCAN": {"cell_angstrom": [10.5, 10.5, 31.0], "elements": "O Si Si O O Si Si O O Si O O Si O O O O O Si O O O O O O O O O Si O O Si O O O Si Si O O O Si O O O Si O O Si O O Si Si Si O Si O O O O Si O O Si Si Si O Si Si O O O O O O Hf O Hf Hf O O O O Hf Hf O Hf O O O O O O Hf Hf O O Hf Hf O O Hf O O Hf Hf O O O O Hf Hf O O Hf O O Hf O O O O O Hf O O Hf O Hf O Hf O O O O Hf O O O Hf O O O O Hf O Rb Rb Rb Rb O Rb O Rb Rb O Rb O O Rb Rb Rb Rb", "tags": "011101000001011010001111010101010000000011110111101000111001010111011001112211222121221112221211221122122221111211211122121212111222221211221121111111111111111111", "positions_angstrom": [[0.079, 10.281, 7.754], [8.363, 3.538, 13.004], [7.298, 5.368, 10.913], [9.555, 2.66, 12.309], [1.404, 2.57, 7.55], [6.75, 3.147, 9.192], [5.028, 10.358, 7.118], [2.867, 2.865, 5.44], [10.083, 4.404, 7.774], [9.795, 4.608, 6.162], [2.537, 8.238, 8.522], [3.3, 3.585, 11.511], [1.362, 2.436, 5.929], [8.95, 8.419, 11.786], [5.701, 0.715, 11.274], [9.0, 10.304, 5.595], [7.682, 6.808, 10.335], [5.268, 10.115, 8.698], [1.043, 3.939, 8.35], [8.203, 4.44, 5.811], [8.597, 9.185, 9.273], [7.479, 4.516, 9.571], [1.213, 1.966, 11.76], [0.586, 8.853, 10.209], [4.459, 1.349, 6.815], [0.227, 10.29, 12.366], [0.972, 0.906, 5.538], [3.842, 9.412, 10.885], [0.024, 10.211, 6.117], [1.067, 4.795, 12.229], [4.045, 9.175, 6.585], [7.129, 1.451, 11.478], [6.815, 3.069, 7.594], [0.403, 8.743, 5.595], [2.076, 5.134, 7.955], [9.358, 0.05, 8.806], [3.682, 5.298, 8.177], [0.218, 3.483, 5.402], [10.279, 6.094, 5.713], [7.656, 1.917, 5.476], [4.549, 4.328, 10.756], [0.767, 7.576, 12.544], [6.991, 2.676, 12.554], [8.395, 0.546, 11.909], [0.621, 7.326, 6.336], [3.976, 5.43, 9.73], [1.133, 3.63, 9.885], [5.226, 9.896, 10.374], [6.454, 8.899, 10.783], [2.228, 7.192, 6.125], [0.033, 8.806, 11.76], [4.264, 2.882, 6.286], [7.805, 0.562, 6.34], [8.265, 0.832, 7.885], [10.034, 1.198, 11.678], [5.252, 3.168, 9.849], [7.5, 1.98, 9.98], [6.435, 10.212, 6.336], [4.238, 3.925, 7.544], [1.691, 6.322, 11.9], [4.31, 6.599, 7.424], [1.404, 6.476, 10.264], [3.308, 7.849, 7.134], [1.62, 3.486, 11.421], [1.171, 7.694, 9.225], [10.025, 0.93, 10.001], [7.058, 3.302, 6.024], [7.935, 8.383, 10.511], [5.76, 5.142, 11.51], [5.545, 3.432, 5.407], [0.199, 7.421, 7.92], [8.271, 4.961, 12.122], [9.827, 7.73, 18.606], [6.117, 6.502, 15.663], [3.927, 2.001, 22.988], [0.045, 2.003, 24.462], [5.357, 7.431, 20.284], [5.871, 7.776, 17.048], [5.342, 3.756, 22.505], [2.813, 3.75, 22.7], [2.487, -1.501, 24.51], [7.61, -1.675, 16.983], [6.59, 0.25, 24.088], [0.096, 3.786, 20.344], [8.064, 3.751, 22.7], [6.591, 7.249, 24.088], [1.189, -1.4, 20.53], [9.045, 0.212, 18.952], [1.937, 3.87, 19.596], [7.736, 5.499, 24.512], [5.296, 2.004, 24.46], [5.34, 0.254, 22.503], [2.888, 2.168, 18.913], [1.342, 7.248, 24.09], [6.504, 1.695, 20.167], [9.508, 2.07, 20.882], [1.341, 3.75, 24.09], [3.928, 5.501, 22.989], [4.172, 0.524, 18.518], [9.684, 5.505, 20.801], [1.341, 0.25, 24.088], [0.046, -1.497, 24.461], [9.153, -1.583, 20.885], [9.179, 2.001, 22.988], [9.178, 5.502, 22.988], [0.045, 5.505, 24.464], [0.091, 0.254, 22.504], [4.651, 1.531, 15.002], [2.573, 2.123, 16.986], [3.114, 5.432, 18.687], [5.523, 3.61, 20.33], [2.814, 7.25, 22.7], [4.386, 7.126, 18.486], [8.142, 2.194, 18.962], [7.737, -1.501, 24.511], [1.277, 1.153, 19.403], [8.185, -1.66, 18.924], [4.013, 2.021, 20.82], [2.486, 5.497, 24.513], [2.813, 0.252, 22.699], [7.136, 4.003, 19.356], [8.063, 7.251, 22.7], [3.729, 0.519, 16.324], [2.487, 2.0, 24.514], [1.766, 6.491, 19.65], [9.177, -1.499, 22.987], [4.123, -1.545, 20.844], [5.119, 0.235, 20.318], [6.468, -1.178, 19.979], [3.926, -1.499, 22.987], [5.295, -1.495, 24.461], [0.092, 3.755, 22.506], [8.063, 0.252, 22.698], [5.295, 5.504, 24.464], [0.205, 7.376, 20.386], [0.092, 7.254, 22.504], [2.2, -0.303, 15.521], [6.886, 7.143, 18.958], [6.592, 3.75, 24.09], [5.342, 7.254, 22.505], [4.562, 5.524, 20.715], [9.775, 3.401, 18.622], [7.737, 2.0, 24.512], [-0.035, 0.133, 20.444], [4.379, 3.713, 18.678], [6.086, 3.693, 16.344], [8.658, 6.705, 14.406], [8.542, 5.542, 17.723], [0.432, 3.722, 16.223], [7.779, 1.91, 17.142], [2.32, -1.636, 18.248], [4.766, -1.324, 16.227], [2.461, 7.624, 15.221], [10.358, 0.47, 16.581], [2.498, 5.446, 16.885], [2.341, 0.638, 9.397], [3.122, 6.367, 12.521], [8.544, 3.887, 14.516], [3.443, 4.028, 14.571], [7.118, 0.42, 15.059], [3.11, 0.427, 12.96], [5.249, 7.743, 13.159]]}, "run_times": ["melt and quench of 2 cells with the learned potential PET-MAD, 64 runs (162 atoms): 3,650 to 7,437 s each on 4 vCPUs (AMD EPYC).", "r²SCAN relaxation, 106 runs (162 atoms): 187 to 972 s each on 16 vCPUs (AMD EPYC, Intel Xeon).", "HSE06 single point, 4 runs (162 atoms): 448 to 1,031 s each on 16 vCPUs (AMD EPYC, Intel Xeon).", "r²SCAN relaxation (162 atoms): 435 s on 16 vCPUs (AMD EPYC)."]}